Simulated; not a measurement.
{"formula": "In4Se3", "space_group": "Pnnm", "property": "the elastic constants, and the bulk, shear and Young's moduli, in a hybrid", "method": {"name": "small strains in a hybrid, starting from the crystal as relaxed in r²SCANh", "program": "dft", "run_in": "r²SCANh", "as_run": ["The DFT code strained the relaxed crystal in r²SCANh. Its stresses are corrected for a coarse k-mesh by runs of r²SCAN."], "by_quantity": ["bulk modulus: r²SCANh, Hill's mean"], "in_general": "The crystal is strained slightly along each independent direction, in the hybrid that relaxed it and its own magnetic order. Each cell's atoms are relaxed on a coarse k-mesh, and r²SCAN's change of stress on a fine one corrects for that, except in a magnetic or correlated insulator, or where a strain nearly closes r²SCAN's gap. The moduli are Hill's means at 0 K. The DFT code relaxes the crystal and each strained cell's atoms, and gives the stresses. Our own scripts combine them and fit the constants."}, "notes": ["The DFT code strained the relaxed crystal in r²SCANh. Its stresses are corrected for a coarse k-mesh by runs of r²SCAN."], "values": {"bulk_modulus_in_GPa": 27, "shear_modulus_in_GPa": 16, "Young's_modulus_in_GPa": 41}, "structure": {"cell": {"a": 12.471, "b": 15.739, "c": 4.089}, "sites": [["In", "4g", 0.0305, 0.1906, 0], ["In", "4g", 0.1096, 0.4258, 0], ["In", "4g", 0.1452, 0.0397, 0], ["In", "4g", 0.1573, 0.7115, 0], ["Se", "4g", 0.3442, 0.4343, 0], ["Se", "4g", 0.3483, 0.1012, 0], ["Se", "4g", 0.3556, 0.7719, 0]], "relaxed_in": "r²SCANh", "starting_structure": "a calculated one from the Materials Project"}, "notes_on_the_results": {"notes": ["Elastic constants in GPa (atoms relaxed under strains of about 1%, x along a and y in the plane of a and b): C₁₁ = 59.5, C₁₂ = 13.4, C₁₃ = 15.4, C₂₂ = 29.2, C₂₃ = 24.5, C₃₃ = 64.1, C₄₄ = 22.0, C₅₅ = 15.8, C₆₆ = 17.4.", "A polycrystal, by Hill's mean: bulk modulus 26.9 GPa, shear modulus 16.4 GPa, Young's modulus 40.9 GPa, Poisson's ratio 0.25.", "Held at r²SCANh's lattice and not its own, and with its atoms relaxed, r²SCAN gives a bulk modulus of 27.2 GPa and a shear modulus of 16.1 GPa."]}, "run_times": {"this_calculation": ["r²SCAN relaxation in a fixed cell for the elastic constants, 7 runs (28 atoms, 64 k-points): from 86 s (7 steps) to 2.1 min (8 steps) on 16 vCPUs (AMD EPYC), summing to 13 min.", "r²SCANh relaxation in a fixed cell for the elastic constants, 6 runs (28 atoms, 4 k-points): from 36 s (6 steps) to 74 s (7 steps) on 16 vCPUs (AMD EPYC), summing to 5.3 min.", "r²SCAN single point for the elastic constants, 6 runs (28 atoms, 4 k-points): 13 to 14 s each on 4 vCPUs (AMD EPYC), summing to 82 s.", "r²SCAN single point for the elastic constants, 6 runs (28 atoms, 64 k-points): 17 to 68 s each on 16 vCPUs (AMD EPYC), summing to 3.0 min.", "Together these used 5.7 vCPU-hours."]}}